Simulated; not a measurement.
{"material": "amorphous Sn₇₈Al₂₂ oxide", "nominal_atomic_percent": {"Al": 7.61, "O": 65.4, "Sn": 26.99}, "how_its_cells_were_made": "The learned potential PET-MAD-S 1.6 cooled 6 melts of about 103 atoms (starting temperature 3200 to 3600 K) at 70 to 78 K/ps, with its pressure corrected to DFT's, to 45% of their starting temperature, and then to 300 K in a few ps. VASP, in r²SCAN+rVV10 without spin, then relaxed each glass's atoms and volume at 0 K. Springs kept the hot anions from pairing. So fast a quench leaves more disorder than a real glass has, and the composition may really crystallise or unmix.", "cell": "Number 4 of 6. One cell's values scatter about the glass's.", "atoms_in_the_cell": {"Al": 8, "O": 68, "Sn": 28}, "structure": {"method": "A learned potential's quench, last relaxed in r²SCAN+rVV10 by our DFT code.", "cubic_cell_side_angstrom": 10.881, "positions_angstrom": {"Al": [[7.57, 2.24, 1.38], [10.36, 2.63, 0.49], [8.03, 4.76, 10.13], [9.96, 1.02, 3.26], [4.73, 3.45, 1.91], [0.42, 3.09, 5.59], [9.26, 1.33, 6.17], [2.42, 1.28, 4.02]], "O": [[10.1, 10.03, 10.03], [7.79, 3.73, 2.31], [5.79, 6.53, 3.61], [1.89, 8.74, 5.52], [4.13, 1.14, 9.66], [9.93, 10.23, 2.46], [5.84, 1.86, 1.61], [8.99, 5.07, 8.59], [9.64, 4.26, 0.1], [4.48, 8.2, 5.5], [0.35, 4.84, 4.56], [5.32, 3.56, 3.68], [4.13, 6.56, 7.8], [10.69, 9.23, 7.08], [2.36, 8.46, 2.05], [9.88, 6.58, 6.57], [10.39, 2.66, 2.33], [0.13, 1.49, 6.69], [10.85, 8.29, 4.08], [7.54, 1.78, 6.05], [7.38, 8.22, 2.43], [10.06, 2.2, 9.48], [10.85, 7.09, 9.5], [0.73, 0.69, 4.0], [8.71, 0.22, 7.57], [5.38, 7.53, 0.59], [3.87, 3.14, 0.26], [5.05, 9.1, 3.11], [3.37, 1.86, 2.48], [1.08, 0.6, 1.11], [4.68, 10.37, 7.39], [4.51, 4.38, 8.98], [8.08, 8.28, 8.02], [5.18, 2.1, 7.5], [0.04, 3.88, 7.14], [3.16, 6.41, 10.64], [1.74, 0.91, 9.06], [3.26, 4.54, 2.23], [3.97, 10.49, 0.87], [9.78, 2.55, 4.8], [7.65, 4.17, 4.88], [1.58, 4.66, 9.12], [8.11, 6.25, 0.33], [2.33, 6.65, 4.13], [9.58, 10.72, 5.19], [8.13, 1.28, 3.03], [10.26, 8.05, 1.24], [2.56, 2.91, 7.44], [5.61, 4.88, 1.07], [7.13, 3.23, 10.42], [1.73, 9.09, 10.59], [8.29, 8.09, 4.85], [0.94, 5.48, 1.42], [1.27, 2.88, 0.05], [6.51, 6.45, 6.2], [3.89, 4.79, 5.56], [6.85, 0.84, 9.2], [1.96, 2.91, 4.67], [2.21, 9.48, 7.96], [3.06, 10.55, 3.62], [6.75, 5.76, 9.11], [8.89, 1.41, 0.56], [6.85, 9.83, 5.97], [9.32, 6.05, 2.77], [1.63, 6.15, 6.91], [2.56, 0.63, 5.9], [5.55, 0.84, 4.35], [4.48, 8.43, 9.38]], "Sn": [[6.88, 2.3, 4.19], [6.62, 6.45, 1.72], [3.6, 8.53, 0.36], [8.83, 0.6, 9.59], [2.73, 1.31, 0.28], [2.34, 4.66, 0.32], [9.38, 4.14, 3.44], [5.82, 5.07, 4.93], [2.45, 4.7, 3.97], [4.97, 6.35, 9.74], [7.91, 6.4, 7.56], [0.02, 5.65, 8.11], [6.3, 8.37, 4.54], [6.43, 0.51, 7.2], [10.1, 6.13, 0.79], [0.85, 2.61, 8.55], [0.81, 10.48, 5.75], [3.33, 0.97, 7.73], [8.76, 9.28, 6.45], [4.76, 0.26, 2.63], [3.84, 8.52, 7.43], [0.67, 9.6, 1.37], [5.44, 2.63, 9.55], [0.54, 8.99, 8.98], [3.15, 8.58, 3.94], [9.24, 8.32, 3.01], [0.64, 6.93, 5.29], [3.17, 4.83, 7.51]]}}, "density": {"method": "The volume that VASP's r²SCAN+rVV10 gave after the learned potential's quench.", "known_error": "It was 4% from the measured density (root mean square) in 45 oxide glasses and dense films.", "g_per_cm3": 5.96}, "thermal_conductivity": {"method": "Calculated by the harmonic theory of Allen and Feldman, in r²SCAN+rVV10 without spin, by our plane-wave PAW DFT code. That relaxed the cell's atoms again at its volume, to 0.003 eV/Å, and found its force constants by perturbation theory, at 500 eV and Γ. They were interpolated to 4×4×4 wavevectors, with the long-ranged forces of the Born charges. A mode's diffusivity sums its couplings to the others by the heat flux, and we gave that sum's delta function a Gaussian's standard deviation of 1.2 meV, which is four spacings of the lower half of the modes. The modes have Bose–Einstein statistics, and the structure is frozen at every temperature. Anharmonicity, the long free paths of sound waves, any electrons' heat and a film's interfaces are left out.", "known_error": "It usually reads low, and it failed its check on films. For about 55 bulk oxide glasses at room temperature, it gave a median 0.8 of the measured value, and 0.65 to 1.1 for eight in ten. About a quarter of those were measured as diffusivities, which we multiplied by our own heat capacities. For 19 oxide and nitride films the median was 0.8 too, but that range was 0.5 to 1.6, and it predicted the changes between one laboratory's films no better than assuming none. In–Zn and In–Ga–Zn oxides read 0.45 to 0.75, and no oxide of Hf or Zr could be checked. Other temperatures are nearly unchecked, and the cold values can be much lower still, as Si₃N₄'s was at 100 K.", "cautions": ["Some of these results are doubtful; see the notes after them."], "at_300_k_w_per_m_k": 0.851, "along_x_y_and_z_at_300_k_w_per_m_k": [0.926, 0.819, 0.807], "by_temperature_w_per_m_k": {"100 K": 0.431, "150 K": 0.588, "200 K": 0.705, "250 K": 0.79, "300 K": 0.851, "400 K": 0.927, "500 K": 0.97, "600 K": 0.995}, "notes_on_the_results": {"cautions": ["In this cell, some interpolated modes away from Γ are imaginary, and are left out."]}}, "dielectric_response": {"method": "Perturbation theory in r²SCAN+rVV10 by our DFT code, on a shifted 2×2×2 mesh, with the ions' part from the harmonic modes at Γ. One soft mode can dominate that part in a cell.", "known_error": "These weren't themselves checked against measurements. In 356 oxide cells both constants were a median 2% above those of a method in VASP, whose static constant erred by about 25% against measured oxides. That one was 1.6 to 1.8 times too high for five of nine films with much La or Zr, and only 0.4 to 0.6 of the four highest measured constants, those of Nb₂O₅, SrTa₂O₆, LaLuO₃ and a bismuth borate.", "electronic_dielectric_constant": 4.03, "static_dielectric_constant": 22.9, "mean_born_charges_e": {"Al": 3.05, "O": -2.03, "Sn": 4.06}}, "run_times": ["r²SCAN+rVV10 relaxation, perturbation theory with a field and Allen–Feldman sums in our DFT code (104 atoms): 564 s on 16 vCPUs (AMD EPYC)."]}